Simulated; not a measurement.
{"series": "on several surfaces: first AlMe₂(OiPr) monomer binds at X–H and loses Me as CH₄; and in this step the grafted group loses Me as CH₄ to another X–H", "what_changes": "the surface", "about": "These values are gathered from the members' own records, and the series may have further members that aren't given here. A pair of members is compared in the methods that have both. The methods disagree on it if two put it in opposite orders, each by more than any stated margin, and it's otherwise too close to tell if one is within that margin. Signs are counted likewise. A percentage is null where the mean size is within the margin. Agreement between methods doesn't show that they're right.", "quantities": [{"quantity": "the barrier from the lowest earlier minimum on the surface to the saddle, in eV", "methods_and_checks": [{"for": ["AlN(10-10), with one NH₂ on each top Al and one H on each top N", "amorphous InGaZnO₄ with 6.9 OH per nm²", "amorphous Ta₂O₅ with 4.7 OH per nm²", "hydroxylated hexagonal La₂O₃(0001), with 10.0 OH per nm²", "hydroxylated monoclinic HfO₂(-111), with 2.3 terminal OH and 2.3 bridging OH per nm²", "hydroxylated α-Al₂O₃(0001), with 15.3 bridging OH per nm²"], "about": "Plane-wave PAW DFT on slabs in the DFT code, with no zero-point terms. A learned potential proposed the structures, r²SCAN+rVV10 converged them, and any other method is a single point on those. This sort of step missed our check against measurements. Against 4 measured apparent activation energies, of silanes with silica's OH and of water with Al–CH₃, with zero-point terms added, r²SCAN+rVV10 was off by 0.27 eV on average (31% of their mean size), and too low in 2. On the same structures the error was 0.26 eV (30%) in HSE06-D3(BJ), 0.28 eV (33%) in rev-vdW-DF2, 0.48 eV (56%) in RPBE. Of 5 differences over 0.3 eV between those cases, r²SCAN+rVV10 had the right sign in 3, and was off by 0.45 eV (55%) on average. One reference was measured in supercritical CO₂, and one is our slope through two measured rates. No barrier of a metal precursor, or on a nitride, was checked. As a rough test of energies, one molecule's ligand exchanges in r²SCAN+rVV10 released this share of a whole cycle's measured heat, which includes the film's condensation: 72% for Al₂O₃. RPBE has no dispersion term, so can put a state that dispersion binds, as it does a large adsorbed molecule, far too high. The methods' agreement is therefore also counted without it."}, {"for": ["amorphous SiO₂ with 4.1 OH per nm²"], "about": "Plane-wave PAW DFT on slabs in the DFT code, with no zero-point terms. A learned potential proposed the structures, r²SCAN+rVV10 converged them, and any other method is a single point on those. This sort of step missed our check against measurements. Against 4 measured apparent activation energies, of silanes with silica's OH and of water with Al–CH₃, with zero-point terms added, r²SCAN+rVV10 was off by 0.27 eV on average (31% of their mean size), and too low in 2. On the same structures the error was 0.26 eV (30%) in HSE06-D3(BJ), 0.28 eV (33%) in rev-vdW-DF2, 0.48 eV (56%) in RPBE. Of 5 differences over 0.3 eV between those cases, r²SCAN+rVV10 had the right sign in 3, and was off by 0.45 eV (55%) on average. One reference was measured in supercritical CO₂, and one is our slope through two measured rates. No barrier of a metal precursor, or on a nitride, was checked. As a rough test of energies, one molecule's ligand exchanges in r²SCAN+rVV10 released this share of a whole cycle's measured heat, which includes the film's condensation: 72% for Al₂O₃. RPBE has no dispersion term, so can put a state that dispersion binds, as it does a large adsorbed molecule, far too high. The methods' agreement is therefore also counted without it. A value “on a cluster” is a hybrid's on the slab, corrected to the named method on a cluster that is cut from it, and so isn't independent of that hybrid's."}], "members": [{"member": "AlN(10-10), with one NH₂ on each top Al and one H on each top N", "note": "Its own record lists a doubt. Its step draws two distant sites together, and its energies may be far lower at a closer pair.", "r²SCAN+rVV10": 1.59, "HSE06-D3(BJ)": 1.65, "rev-vdW-DF2": 1.53, "RPBE": 1.46, "ωB97M-V": 1.82}, {"member": "amorphous InGaZnO₄ with 6.9 OH per nm²", "note": "Its own record lists a doubt. It lies at whichever site of one amorphous patch its own search chose, so a difference from another member can be that of their sites.", "r²SCAN+rVV10": 2.15, "HSE06-D3(BJ)": 2.06, "rev-vdW-DF2": 2.05, "RPBE": 1.99}, {"member": "amorphous SiO₂ with 4.1 OH per nm²", "note": "Its own record lists a doubt. Its first exchange was kept to paired silanols, and so may be at another site than that exchange's own record has. Its path starts with a bond already parted, so its barrier may be only a later part's. It lies at whichever site of one amorphous patch its own search chose, so a difference from another member can be that of their sites.", "r²SCAN+rVV10": 0.87, "CCSD(T) on a cluster": 1.0, "HSE06-D3(BJ)": 0.97, "rev-vdW-DF2": 0.92, "RPBE": 1.08, "ωB97M-V": 0.98}, {"member": "amorphous Ta₂O₅ with 4.7 OH per nm²", "note": "Its own record lists a doubt. Its step draws two distant sites together, and its energies may be far lower at a closer pair. It lies at whichever site of one amorphous patch its own search chose, so a difference from another member can be that of their sites.", "r²SCAN+rVV10": 0.86, "HSE06-D3(BJ)": 0.93, "rev-vdW-DF2": 0.91, "RPBE": 0.93, "ωB97M-V": 1.04}, {"member": "hydroxylated hexagonal La₂O₃(0001), with 10.0 OH per nm²", "note": "Its own record lists a doubt. Its step draws two distant sites together, and its energies may be far lower at a closer pair.", "r²SCAN+rVV10": 1.5, "HSE06-D3(BJ)": 1.5, "rev-vdW-DF2": 1.39, "RPBE": 1.01, "ωB97M-V": 1.73}, {"member": "hydroxylated monoclinic HfO₂(-111), with 2.3 terminal OH and 2.3 bridging OH per nm²", "r²SCAN+rVV10": 1.7, "HSE06-D3(BJ)": 1.78, "rev-vdW-DF2": 1.66, "RPBE": 1.75, "ωB97M-V": 1.91}, {"member": "hydroxylated α-Al₂O₃(0001), with 15.3 bridging OH per nm²", "r²SCAN+rVV10": 0.99, "HSE06-D3(BJ)": 1.05, "rev-vdW-DF2": 0.99, "RPBE": 1.02, "ωB97M-V": 1.15}], "agreement": {"margin": 0.03, "all methods but RPBE and CCSD(T) on a cluster": {"on_each_member's_sign": {"agree": 7, "disagree": 0}, "on_each_pair's_order": {"agree": 20, "disagree": 1}}, "all methods": {"on_each_member's_sign": {"agree": 7, "disagree": 0}, "on_each_pair's_order": {"agree": 17, "disagree": 3, "too_close_to_tell": 1}}, "HSE06-D3(BJ) against r²SCAN+rVV10": {"on_each_member's_sign": {"agree": 7, "disagree": 0}, "on_each_pair's_order": {"agree": 20, "disagree": 0, "too_close_to_tell": 1}, "mean_difference": 0.04, "mean_absolute_difference_as_percent_of_the_mean_size": 4.8, "mean_absolute_difference_in_changes_between_members_as_percent_of_their_mean_size": 12.1}, "rev-vdW-DF2 against r²SCAN+rVV10": {"on_each_member's_sign": {"agree": 7, "disagree": 0}, "on_each_pair's_order": {"agree": 20, "disagree": 0, "too_close_to_tell": 1}, "mean_difference": -0.03, "mean_absolute_difference_as_percent_of_the_mean_size": 4.2, "mean_absolute_difference_in_changes_between_members_as_percent_of_their_mean_size": 13.7}, "ωB97M-V against r²SCAN+rVV10": {"on_each_member's_sign": {"agree": 6, "disagree": 0}, "on_each_pair's_order": {"agree": 14, "disagree": 0, "too_close_to_tell": 1}, "mean_difference": 0.187, "mean_absolute_difference_as_percent_of_the_mean_size": 14.9, "mean_absolute_difference_in_changes_between_members_as_percent_of_their_mean_size": 12.2}, "RPBE against r²SCAN+rVV10": {"on_each_member's_sign": {"agree": 7, "disagree": 0}, "on_each_pair's_order": {"agree": 17, "disagree": 2, "too_close_to_tell": 2}, "mean_difference": -0.06, "mean_absolute_difference_as_percent_of_the_mean_size": 11.8, "mean_absolute_difference_in_changes_between_members_as_percent_of_their_mean_size": 44.7}}}, {"quantity": "the largest rise on the whole way from the reactants to the products, any desorption included, in eV", "methods_and_checks": [{"for": ["AlN(10-10), with one NH₂ on each top Al and one H on each top N", "amorphous InGaZnO₄ with 6.9 OH per nm²", "amorphous Ta₂O₅ with 4.7 OH per nm²", "hydroxylated hexagonal La₂O₃(0001), with 10.0 OH per nm²", "hydroxylated monoclinic HfO₂(-111), with 2.3 terminal OH and 2.3 bridging OH per nm²", "hydroxylated α-Al₂O₃(0001), with 15.3 bridging OH per nm²"], "about": "Plane-wave PAW DFT on slabs in the DFT code, with no zero-point terms. A learned potential proposed the structures, r²SCAN+rVV10 converged them, and any other method is a single point on those. This sort of step missed our check against measurements. Against 4 measured apparent activation energies, of silanes with silica's OH and of water with Al–CH₃, with zero-point terms added, r²SCAN+rVV10 was off by 0.27 eV on average (31% of their mean size), and too low in 2. On the same structures the error was 0.26 eV (30%) in HSE06-D3(BJ), 0.28 eV (33%) in rev-vdW-DF2, 0.48 eV (56%) in RPBE. Of 5 differences over 0.3 eV between those cases, r²SCAN+rVV10 had the right sign in 3, and was off by 0.45 eV (55%) on average. One reference was measured in supercritical CO₂, and one is our slope through two measured rates. No barrier of a metal precursor, or on a nitride, was checked. As a rough test of energies, one molecule's ligand exchanges in r²SCAN+rVV10 released this share of a whole cycle's measured heat, which includes the film's condensation: 72% for Al₂O₃. RPBE has no dispersion term, so can put a state that dispersion binds, as it does a large adsorbed molecule, far too high. The methods' agreement is therefore also counted without it."}, {"for": ["amorphous SiO₂ with 4.1 OH per nm²"], "about": "Plane-wave PAW DFT on slabs in the DFT code, with no zero-point terms. A learned potential proposed the structures, r²SCAN+rVV10 converged them, and any other method is a single point on those. This sort of step missed our check against measurements. Against 4 measured apparent activation energies, of silanes with silica's OH and of water with Al–CH₃, with zero-point terms added, r²SCAN+rVV10 was off by 0.27 eV on average (31% of their mean size), and too low in 2. On the same structures the error was 0.26 eV (30%) in HSE06-D3(BJ), 0.28 eV (33%) in rev-vdW-DF2, 0.48 eV (56%) in RPBE. Of 5 differences over 0.3 eV between those cases, r²SCAN+rVV10 had the right sign in 3, and was off by 0.45 eV (55%) on average. One reference was measured in supercritical CO₂, and one is our slope through two measured rates. No barrier of a metal precursor, or on a nitride, was checked. As a rough test of energies, one molecule's ligand exchanges in r²SCAN+rVV10 released this share of a whole cycle's measured heat, which includes the film's condensation: 72% for Al₂O₃. RPBE has no dispersion term, so can put a state that dispersion binds, as it does a large adsorbed molecule, far too high. The methods' agreement is therefore also counted without it. A value “on a cluster” is a hybrid's on the slab, corrected to the named method on a cluster that is cut from it, and so isn't independent of that hybrid's."}], "members": [{"member": "AlN(10-10), with one NH₂ on each top Al and one H on each top N", "note": "Its own record lists a doubt. Its step draws two distant sites together, and its energies may be far lower at a closer pair.", "r²SCAN+rVV10": 1.59, "HSE06-D3(BJ)": 1.65, "rev-vdW-DF2": 1.53, "RPBE": 1.46, "ωB97M-V": 1.82}, {"member": "amorphous InGaZnO₄ with 6.9 OH per nm²", "note": "Its own record lists a doubt. It lies at whichever site of one amorphous patch its own search chose, so a difference from another member can be that of their sites.", "r²SCAN+rVV10": 2.15, "HSE06-D3(BJ)": 2.06, "rev-vdW-DF2": 2.05, "RPBE": 1.99}, {"member": "amorphous SiO₂ with 4.1 OH per nm²", "note": "Its own record lists a doubt. Its first exchange was kept to paired silanols, and so may be at another site than that exchange's own record has. Its path starts with a bond already parted, so its barrier may be only a later part's. It lies at whichever site of one amorphous patch its own search chose, so a difference from another member can be that of their sites.", "r²SCAN+rVV10": 0.87, "CCSD(T) on a cluster": 1.0, "HSE06-D3(BJ)": 0.97, "rev-vdW-DF2": 0.92, "RPBE": 1.08, "ωB97M-V": 0.98}, {"member": "amorphous Ta₂O₅ with 4.7 OH per nm²", "note": "Its own record lists a doubt. Its step draws two distant sites together, and its energies may be far lower at a closer pair. It lies at whichever site of one amorphous patch its own search chose, so a difference from another member can be that of their sites.", "r²SCAN+rVV10": 0.86, "HSE06-D3(BJ)": 0.93, "rev-vdW-DF2": 0.91, "RPBE": 0.93, "ωB97M-V": 1.04}, {"member": "hydroxylated hexagonal La₂O₃(0001), with 10.0 OH per nm²", "note": "Its own record lists a doubt. Its step draws two distant sites together, and its energies may be far lower at a closer pair.", "r²SCAN+rVV10": 1.5, "HSE06-D3(BJ)": 1.5, "rev-vdW-DF2": 1.39, "RPBE": 1.01, "ωB97M-V": 1.73}, {"member": "hydroxylated monoclinic HfO₂(-111), with 2.3 terminal OH and 2.3 bridging OH per nm²", "r²SCAN+rVV10": 1.7, "HSE06-D3(BJ)": 1.78, "rev-vdW-DF2": 1.66, "RPBE": 1.75, "ωB97M-V": 1.91}, {"member": "hydroxylated α-Al₂O₃(0001), with 15.3 bridging OH per nm²", "r²SCAN+rVV10": 0.99, "HSE06-D3(BJ)": 1.05, "rev-vdW-DF2": 0.99, "RPBE": 1.02, "ωB97M-V": 1.15}], "agreement": {"margin": 0.03, "all methods but RPBE and CCSD(T) on a cluster": {"on_each_member's_sign": {"agree": 7, "disagree": 0}, "on_each_pair's_order": {"agree": 20, "disagree": 1}}, "all methods": {"on_each_member's_sign": {"agree": 7, "disagree": 0}, "on_each_pair's_order": {"agree": 17, "disagree": 3, "too_close_to_tell": 1}}, "HSE06-D3(BJ) against r²SCAN+rVV10": {"on_each_member's_sign": {"agree": 7, "disagree": 0}, "on_each_pair's_order": {"agree": 20, "disagree": 0, "too_close_to_tell": 1}, "mean_difference": 0.04, "mean_absolute_difference_as_percent_of_the_mean_size": 4.8, "mean_absolute_difference_in_changes_between_members_as_percent_of_their_mean_size": 12.1}, "rev-vdW-DF2 against r²SCAN+rVV10": {"on_each_member's_sign": {"agree": 7, "disagree": 0}, "on_each_pair's_order": {"agree": 20, "disagree": 0, "too_close_to_tell": 1}, "mean_difference": -0.03, "mean_absolute_difference_as_percent_of_the_mean_size": 4.2, "mean_absolute_difference_in_changes_between_members_as_percent_of_their_mean_size": 13.7}, "ωB97M-V against r²SCAN+rVV10": {"on_each_member's_sign": {"agree": 6, "disagree": 0}, "on_each_pair's_order": {"agree": 14, "disagree": 0, "too_close_to_tell": 1}, "mean_difference": 0.187, "mean_absolute_difference_as_percent_of_the_mean_size": 14.9, "mean_absolute_difference_in_changes_between_members_as_percent_of_their_mean_size": 12.2}, "RPBE against r²SCAN+rVV10": {"on_each_member's_sign": {"agree": 7, "disagree": 0}, "on_each_pair's_order": {"agree": 17, "disagree": 2, "too_close_to_tell": 2}, "mean_difference": -0.06, "mean_absolute_difference_as_percent_of_the_mean_size": 11.8, "mean_absolute_difference_in_changes_between_members_as_percent_of_their_mean_size": 44.7}}}, {"quantity": "the reaction energy, in eV", "methods_and_checks": [{"for": ["AlN(10-10), with one NH₂ on each top Al and one H on each top N", "amorphous InGaZnO₄ with 6.9 OH per nm²", "amorphous Ta₂O₅ with 4.7 OH per nm²", "hydroxylated hexagonal La₂O₃(0001), with 10.0 OH per nm²", "hydroxylated monoclinic HfO₂(-111), with 2.3 terminal OH and 2.3 bridging OH per nm²", "hydroxylated α-Al₂O₃(0001), with 15.3 bridging OH per nm²"], "about": "Plane-wave PAW DFT on slabs in the DFT code, with no zero-point terms. A learned potential proposed the structures, r²SCAN+rVV10 converged them, and any other method is a single point on those. This sort of step missed our check against measurements. Against 4 measured apparent activation energies, of silanes with silica's OH and of water with Al–CH₃, with zero-point terms added, r²SCAN+rVV10 was off by 0.27 eV on average (31% of their mean size), and too low in 2. On the same structures the error was 0.26 eV (30%) in HSE06-D3(BJ), 0.28 eV (33%) in rev-vdW-DF2, 0.48 eV (56%) in RPBE. Of 5 differences over 0.3 eV between those cases, r²SCAN+rVV10 had the right sign in 3, and was off by 0.45 eV (55%) on average. One reference was measured in supercritical CO₂, and one is our slope through two measured rates. No barrier of a metal precursor, or on a nitride, was checked. As a rough test of energies, one molecule's ligand exchanges in r²SCAN+rVV10 released this share of a whole cycle's measured heat, which includes the film's condensation: 72% for Al₂O₃. RPBE has no dispersion term, so can put a state that dispersion binds, as it does a large adsorbed molecule, far too high. The methods' agreement is therefore also counted without it."}, {"for": ["amorphous SiO₂ with 4.1 OH per nm²"], "about": "Plane-wave PAW DFT on slabs in the DFT code, with no zero-point terms. A learned potential proposed the structures, r²SCAN+rVV10 converged them, and any other method is a single point on those. This sort of step missed our check against measurements. Against 4 measured apparent activation energies, of silanes with silica's OH and of water with Al–CH₃, with zero-point terms added, r²SCAN+rVV10 was off by 0.27 eV on average (31% of their mean size), and too low in 2. On the same structures the error was 0.26 eV (30%) in HSE06-D3(BJ), 0.28 eV (33%) in rev-vdW-DF2, 0.48 eV (56%) in RPBE. Of 5 differences over 0.3 eV between those cases, r²SCAN+rVV10 had the right sign in 3, and was off by 0.45 eV (55%) on average. One reference was measured in supercritical CO₂, and one is our slope through two measured rates. No barrier of a metal precursor, or on a nitride, was checked. As a rough test of energies, one molecule's ligand exchanges in r²SCAN+rVV10 released this share of a whole cycle's measured heat, which includes the film's condensation: 72% for Al₂O₃. RPBE has no dispersion term, so can put a state that dispersion binds, as it does a large adsorbed molecule, far too high. The methods' agreement is therefore also counted without it. A value “on a cluster” is a hybrid's on the slab, corrected to the named method on a cluster that is cut from it, and so isn't independent of that hybrid's."}], "members": [{"member": "AlN(10-10), with one NH₂ on each top Al and one H on each top N", "note": "Its own record lists a doubt. Its step draws two distant sites together, and its energies may be far lower at a closer pair.", "r²SCAN+rVV10": 0.55, "HSE06-D3(BJ)": 0.6, "rev-vdW-DF2": 0.43, "RPBE": -0.18, "ωB97M-V": 0.62}, {"member": "amorphous InGaZnO₄ with 6.9 OH per nm²", "note": "Its own record lists a doubt. It lies at whichever site of one amorphous patch its own search chose, so a difference from another member can be that of their sites.", "r²SCAN+rVV10": 0.75, "HSE06-D3(BJ)": 0.57, "rev-vdW-DF2": 0.49, "RPBE": -0.26}, {"member": "amorphous SiO₂ with 4.1 OH per nm²", "note": "Its own record lists a doubt. Its first exchange was kept to paired silanols, and so may be at another site than that exchange's own record has. Its path starts with a bond already parted, so its barrier may be only a later part's. It lies at whichever site of one amorphous patch its own search chose, so a difference from another member can be that of their sites.", "r²SCAN+rVV10": -0.2, "HSE06-D3(BJ)": -0.12, "rev-vdW-DF2": -0.14, "RPBE": -0.32, "ωB97M-V": -0.21}, {"member": "amorphous Ta₂O₅ with 4.7 OH per nm²", "note": "Its own record lists a doubt. Its step draws two distant sites together, and its energies may be far lower at a closer pair. It lies at whichever site of one amorphous patch its own search chose, so a difference from another member can be that of their sites.", "r²SCAN+rVV10": -0.35, "HSE06-D3(BJ)": -0.35, "rev-vdW-DF2": -0.35, "RPBE": -0.64, "ωB97M-V": -0.32}, {"member": "hydroxylated hexagonal La₂O₃(0001), with 10.0 OH per nm²", "note": "Its own record lists a doubt. Its step draws two distant sites together, and its energies may be far lower at a closer pair.", "r²SCAN+rVV10": 0.02, "HSE06-D3(BJ)": 0.06, "rev-vdW-DF2": -0.11, "RPBE": -0.89, "ωB97M-V": 0.15}, {"member": "hydroxylated monoclinic HfO₂(-111), with 2.3 terminal OH and 2.3 bridging OH per nm²", "r²SCAN+rVV10": 0.88, "HSE06-D3(BJ)": 0.94, "rev-vdW-DF2": 0.83, "RPBE": 0.6, "ωB97M-V": 1.01}, {"member": "hydroxylated α-Al₂O₃(0001), with 15.3 bridging OH per nm²", "r²SCAN+rVV10": -1.33, "HSE06-D3(BJ)": -1.3, "rev-vdW-DF2": -1.28, "RPBE": -1.59, "ωB97M-V": -1.32}], "agreement": {"margin": 0.03, "all methods but RPBE": {"on_each_member's_sign": {"agree": 6, "disagree": 1}, "on_each_pair's_order": {"agree": 19, "disagree": 0, "too_close_to_tell": 2}}, "all methods": {"on_each_member's_sign": {"agree": 4, "disagree": 3}, "on_each_pair's_order": {"agree": 18, "disagree": 3}}, "HSE06-D3(BJ) against r²SCAN+rVV10": {"on_each_member's_sign": {"agree": 6, "disagree": 0, "too_close_to_tell": 1}, "on_each_pair's_order": {"agree": 20, "disagree": 0, "too_close_to_tell": 1}, "mean_difference": 0.0114, "mean_absolute_difference_as_percent_of_the_mean_size": 10.8, "mean_absolute_difference_in_changes_between_members_as_percent_of_their_mean_size": 9.6}, "rev-vdW-DF2 against r²SCAN+rVV10": {"on_each_member's_sign": {"agree": 6, "disagree": 0, "too_close_to_tell": 1}, "on_each_pair's_order": {"agree": 20, "disagree": 0, "too_close_to_tell": 1}, "mean_difference": -0.0643, "mean_absolute_difference_as_percent_of_the_mean_size": 16.4, "mean_absolute_difference_in_changes_between_members_as_percent_of_their_mean_size": 15.0}, "ωB97M-V against r²SCAN+rVV10": {"on_each_member's_sign": {"agree": 5, "disagree": 0, "too_close_to_tell": 1}, "on_each_pair's_order": {"agree": 15, "disagree": 0}, "mean_difference": 0.06, "mean_absolute_difference_as_percent_of_the_mean_size": 11.4, "mean_absolute_difference_in_changes_between_members_as_percent_of_their_mean_size": 7.9}, "RPBE against r²SCAN+rVV10": {"on_each_member's_sign": {"agree": 4, "disagree": 2, "too_close_to_tell": 1}, "on_each_pair's_order": {"agree": 18, "disagree": 3}, "mean_difference": -0.514, "mean_absolute_difference_as_percent_of_the_mean_size": 88.2, "mean_absolute_difference_in_changes_between_members_as_percent_of_their_mean_size": 46.1}}}]}